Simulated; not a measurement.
{"formula": "C13H12N4O9S", "space_group": "P-1", "property": "orbital make-up of the electronic states", "method": {"name": "r²SCAN+rVV10, with Löwdin's projections of the states", "program": "our DFT code", "known_error": "In our tests on 61 crystals, our DFT code and VASP agreed within 0.05 eV on a centre and 1 point on a share nine times in ten, but another choice of orbitals often changes a share by 10 to 60% of itself, and typically moves a centre by 0.1 eV, or by 0.3 for an early metal's d and 0.7 for a metal's p."}, "notes": ["Our DFT code projects the states on free atoms' orbitals, made orthogonal by Löwdin's method, and our own script averages over energy, so counts and shares are approximate.", "A shell's centre is the mean energy of the middle 80% of its filled states, over all its element's atoms, and its marks are the means around their 10% and 90% points. Its count includes its share of the bonds, so a formally empty shell has one too.", "Energies are from the valence-band top, and states are counted down to −12 eV. A shell may have gaps between its marks, so its centre is a mean and needn't be a level. Weight in a distant band can pull a mark far out, and the centre too.", "The shares of the highest filled and the lowest empty state are means over any states that are degenerate with them. Those within 0.3 eV can differ, since a flatter band nearby can outweigh that state.", "The rest of the states lies in shells that aren't named, such as most elements' outer s, or in no orbital, as between the atoms.", "The remaining notes are on the crystal's structure and ground state.", "In a crystal of molecules, the gap in r²SCAN+rVV10 was typically 35 to 45% narrower than by G₀W₀ in our tests."], "caution": "Some of these results are doubtful; see the notes after them.", "values": {"filled_shells": {"C 2p": {"electrons_per_atom": 2.7, "centre_eV": -4.89, "lower_mark_eV": -9.7, "upper_mark_eV": -0.8}, "H 1s": {"electrons_per_atom": 0.6, "centre_eV": -6.57, "lower_mark_eV": -10.0, "upper_mark_eV": -3.4}, "O 2p": {"electrons_per_atom": 4.6, "centre_eV": -3.44, "lower_mark_eV": -8.1, "upper_mark_eV": -0.9}, "N 2p": {"electrons_per_atom": 3.0, "centre_eV": -6.77, "lower_mark_eV": -9.2, "upper_mark_eV": -1.6}, "S 3p": {"electrons_per_atom": 1.6, "centre_eV": -7.02, "lower_mark_eV": -10.2, "upper_mark_eV": -4.1}}, "shares_within_0.3_eV_of_the_valence_band_top_percent": {"C 2p": 53, "O 2p": 45, "N 2p": 1, "the rest": 1}, "shares_within_0.3_eV_of_the_conduction_band_bottom_percent": {"O 2p": 44, "C 2p": 28, "N 2p": 25, "the rest": 3}, "shares_of_the_highest_filled_state_percent": {"C 2p": 53, "O 2p": 45, "N 2p": 1, "the rest": 1}, "shares_of_the_lowest_empty_state_percent": {"O 2p": 39, "C 2p": 36, "N 2p": 22, "the rest": 3}}, "structure": {"cell": {"a": 6.853, "b": 9.097, "c": 12.14, "alpha": 89.45, "beta": 100.8, "gamma": 96.17}, "sites": [["C", "2i", 0.031, 0.1257, 0.384], ["C", "2i", 0.048, 0.7938, 0.542], ["C", "2i", 0.094, 0.9768, 0.6874], ["C", "2i", 0.1921, 0.3454, 0.1511], ["C", "2i", 0.2382, 0.3876, 0.9499], ["C", "2i", 0.2304, 0.4466, 0.059], ["C", "2i", 0.2522, 0.8167, 0.5429], ["C", "2i", 0.2659, 0.4963, 0.8659], ["C", "2i", 0.249, 0.5967, 0.0795], ["C", "2i", 0.2878, 0.646, 0.8874], ["C", "2i", 0.277, 0.6951, 0.9937], ["C", "2i", 0.2966, 1.0029, 0.687], ["C", "2i", 0.3765, 0.9208, 0.6139], ["H", "2i", 0.0474, 0.2862, 0.5146], ["H", "2i", 0.0668, 0.0202, 0.1869], ["H", "2i", 0.109, 0.1252, 0.8206], ["H", "2i", 0.1006, 0.8796, 0.2746], ["H", "2i", 0.1883, 0.1464, 0.3813], ["H", "2i", 0.2112, 0.1924, 0.0486], ["H", "2i", 0.2197, 0.5009, 0.3707], ["H", "2i", 0.241, 0.6378, 0.1619], ["H", "2i", 0.3005, 0.49, 0.5124], ["H", "2i", 0.3095, 0.7238, 0.8217], ["H", "2i", 0.3921, 0.0838, 0.7431], ["H", "2i", 0.5346, 0.9376, 0.6128], ["O", "2i", 0.1791, 0.3352, 0.7156], ["O", "2i", 0.1615, 0.3882, 0.2403], ["O", "2i", 0.188, 0.2017, 0.1294], ["O", "2i", 0.2272, 0.2488, 0.9333], ["O", "2i", 0.3001, 0.9356, 0.9349], ["O", "2i", 0.2932, 0.7738, 0.3356], ["O", "2i", 0.2861, 0.8942, 0.1094], ["O", "2i", 0.3746, 0.5347, 0.6992], ["O", "2i", 0.433, 0.2756, 0.5101], ["N", "2i", -0.0055, 0.9448, 0.2335], ["N", "2i", 0.241, 0.5526, 0.4472], ["N", "2i", 0.274, 0.4518, 0.7529], ["N", "2i", 0.2895, 0.8517, 0.0139], ["S", "2i", 0.355, 0.7167, 0.4477]], "relaxed_in": "r²SCAN+rVV10", "starting_structure": "a measured one from the Crystallography Open Database"}, "ground_state": {"method": "r²SCAN+rVV10", "program": "our DFT code", "energy_above_hull_meV_per_atom": 358, "magnetic_order": "none"}, "notes_on_the_results": {"notes": ["What a shell has below the lowest energy that is counted, as in the 2s bands of N, O and F, is left out, so its count can be short. That limit may run through a band here, so the marks and centres of S 3p may depend on it.", "The remaining notes are on the crystal's structure and ground state.", "Its volume ends 5% smaller than in the measured structure from which it began. The calculation leaves out thermal and zero-point expansion."]}, "run_times": {"this_property": ["Our DFT code, r²SCAN+rVV10 single point with density of states (78 atoms, 36 k-points, 270-point k-mesh for the density of states): 7.8 min on 16 vCPUs (Intel Xeon)."]}}